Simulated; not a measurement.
{"fragment": "cyclo[C(CH)CHCHCHCH]", "formula": "C6H5", "face": "Ir(111)", "about": "Part of a network of reactions for the thermal atomic layer deposition of Ir on itself. The slab was cut from the crystal at rev-vdW-DF2's lattice (a = 3.859 Å), and is 11.1 Å thick, with its lowest 67% of atoms held. In rev-vdW-DF2's tests of this slab with Cl, CO and an adatom, a finer k-mesh than the energies' moved an energy of adsorption by up to 0.02 eV (1.0%), a wider cell (where the site was the same) by 0.05 eV (2.3%), and more held layers by 0.06 eV (2.9%), where the percentages are of those energies' mean size.", "method": "Plane-wave PAW DFT. rev-vdW-DF2 made the structures and vibrations, from starts that learned potentials proposed, and r²SCAN+rVV10, optB88-vdW and RPBE are single points on those structures. optB88-vdW is close kin to rev-vdW-DF2, so their agreement shows little, and RPBE has no dispersion, so it binds large fragments too weakly. A star marks what is adsorbed. Each fragment is alone in its cell on a clean face, where a film that grows is crowded and rough. Energies are electronic, with no zero-point energy unless they say so. The slab is Ir96, with its lowest 64 atoms held, in a cell of 1.03 nm² by 27.5 Å, with a dipole correction. Its k-mesh is 2×2 shifted for structures and 3×3 shifted for energies, which are extrapolated from a Gaussian smearing of 0.2 eV. Each energy had a search for lower electronic states. rev-vdW-DF2's also tested for a magnet, and the other methods have spin only where it found one. Free molecules and solids were relaxed in rev-vdW-DF2 too, in cells and meshes of their own, and each method has one cutoff for them and the slab. Atoms count as bonded within 1.22 times the sum of their covalent radii plus 0.1 Å, and hollows of different stacking aren't told apart. Wavenumbers are with the slab held still, so by the reduced mass the stretch of a bond to one of its atoms is too low, by up to about half where that atom is much the lighter.", "search": "The learned potential PET-MAD relaxed 64 starts, which were made by docking it at random sites. It then tried 32 changes to the lowest. Another learned potential relaxed 96 more starts. DFT relaxed 5 of the proposed structures.", "known_errors": ["Against 9 binding energies of H, O and small molecules on Ru, Rh and Ir, derived from measurements, the mean absolute error was 0.33 eV (29% of the mean size) in rev-vdW-DF2, 0.49 (43%) in r²SCAN+rVV10, 0.33 (29%) in optB88-vdW and 0.29 (25%) in RPBE. In rev-vdW-DF2, all of them were too strong. RPBE's error is mostly that of NH₃ and two alkanes, which it binds too weakly or not at all. In rev-vdW-DF2, 7 differences between them of over 0.2 eV (0.61 on average) were 25% off, and 100% had the right sign. So rev-vdW-DF2 missed our pass mark (0.2 eV and 25%, with differences under 50% off and 85% right in sign). Trends between faces are barely tested. No measured case had a halogen, a precursor or a large ligand, or was on Mo or a compound.", "A random 75 early fragments were searched again, about three times as hard and from another seed. In rev-vdW-DF2 that found a state over 0.1 eV lower (3% of a mean formation energy) in 6 of them, by at most 0.8 eV. The larger ones among them had had about 50 to 65 starts on PET-MAD, where later ones have 112."], "first_starts_that_became_something_else_on_PET-MAD": {"cyclo[CCHCHCHCH]* + CH*": 3, "cyclo[C(CH)CHCCHCH]* + H*": 2, "cyclo[C(CH)CCHCHCH]* + H*": 2, "cyclo[CH(CCH)CHCHCH]*": 1, "others": 1}, "formation_energy_eV": {"reaction": "6 CH4(g) → cyclo[C(CH)CHCHCHCH]* + 9.5 H2(g)", "rev-vdW-DF2": 5.2, "r²SCAN+rVV10": 5.7, "optB88-vdW": 5.41, "RPBE": 7.53, "range": "2.33 eV, 39% of their mean size (0.50 eV without RPBE)", "signs": "agree"}, "in_rev-vdW-DF2": {"bonded": "C to 2 Ir; C to 1 Ir (×5)", "bonds_to_the_slab_Å": {"C1–Ir(s)": [2.0, 2.29], "C3–Ir(s)": [2.17], "C4–Ir(s)": [2.21], "C6–Ir(s)": [2.2], "C8–Ir(s)": [2.23], "C10–Ir(s)": [2.12]}, "own_bonds_Å": {"C1–C3": 1.45, "C3–C4": 1.45, "C4–C6": 1.48, "C6–C8": 1.44, "C3–C10": 1.49, "C8–C10": 1.49}, "bader_charge_e": -0.28, "bader_charges_e": {"C1": -0.24, "C3": -0.06, "C4": -0.09, "C6": -0.08, "C8": -0.08, "C10": -0.08}, "work_function_eV": {"clean": 5.75, "with_it": 4.6}, "d_band_centre_of_the_bonded_atoms_when_clean_eV": -2.13, "largest_move_of_a_slab_atom_Å": 0.21, "wavenumbers_cm-1": "154 169 216 340 377 396 472 584 590 636 653 749 755 817 828 849 882 917 946 956 1035 1082 1174 1182 1253 1290 1314 1353 2941 3020 3085 3091 3107", "poses_and_their_eV_above_it_on_the_structures_mesh": [["C to 2 Ir; C to 1 Ir (×5)", 0.0], ["C to 2 Ir; C to 1 Ir (×5)", 0.03], ["C to 2 Ir; C to 1 Ir (×5)", 0.05]], "structure_Å": "C1 0.00 0.00 1.71; H2 0.78 0.50 2.31; C3 -0.41 -1.33 2.11; C4 0.55 -2.41 2.26; H5 1.54 -2.31 2.71; C6 -0.22 -3.68 2.28; H7 0.17 -4.59 2.74; C8 -1.62 -3.36 2.20; H9 -2.41 -4.00 2.58; C10 -1.80 -1.88 2.06; H11 -2.55 -1.39 2.68; Ir(s) -0.87 0.82 0.11; Ir(s) 0.57 -1.62 0.20; Ir(s) -0.87 -4.01 0.20; Ir(s) -2.28 -1.60 0.02"}, "run_times": ["a search for a fragment's poses with the learned potential PET-MAD (107 atoms): 319 s on 16 vCPUs (AMD EPYC).", "relaxations with a learned potential, and not DFT (107 atoms): 15 s on one shared H100.", "rev-vdW-DF2 relaxation of a slab, 6 runs (96 to 107 atoms): 58 to 249 s each on 16 vCPUs (AMD EPYC).", "rev-vdW-DF2 single point on a slab, with a search for lower electronic states, 3 runs (96 to 107 atoms): 30 to 457 s each on 16 vCPUs (AMD EPYC).", "r²SCAN+rVV10 single point on a slab, with a search for lower electronic states, 2 runs (96 to 107 atoms): 206 to 229 s each on 16 vCPUs (AMD EPYC).", "optB88-vdW single point on a slab, with a search for lower electronic states, 2 runs (96 to 107 atoms): 52 to 65 s each on 16 vCPUs (AMD EPYC).", "RPBE single point on a slab, with a search for lower electronic states, 2 runs (96 to 107 atoms): 39 to 55 s each on 16 vCPUs (AMD EPYC).", "rev-vdW-DF2 force constants of an adsorbate by finite differences in the DFT code, 2 runs (107 atoms): 692 to 1,252 s each on 16 vCPUs (AMD EPYC)."]}